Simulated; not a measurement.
{"formula": "Ca5PdZn4", "space_group": "P4/mmm", "property": "electric field gradients and quadrupole couplings", "method": {"name": "r²SCAN", "program": "our DFT code", "known_error": "In our tests on 74 crystals, 83 quadrupole couplings of various elements lay typically 10% from the measured ones, and within 25% four times in five, though small ones can be far off."}, "notes": ["The gradients are for atoms at rest. Vzz is the tensor's principal value of largest size. A coupling is the size of eQVzz/h, for the isotope's tabulated quadrupole moment Q (Stone, IAEA, INDC(NDS)-0833, 2021). A site's number counts its element's sites in the structure's order.", "The gradient at Pd is what is left of large parts that cancel. In our repeats of gradients over 0.3 × 10²¹ V/m² that passed our other checks, our DFT code's and VASP's sizes differed by over a quarter at 3 of 36 sites of Pd and 12 of 55 of Pt."], "caution": "Some of these results are doubtful; see the notes after them.", "values": {"sites": {"Ca1": {"Vzz_1e21_V_per_m2": 0.34, "asymmetry": 0.0, "isotope": "43Ca", "quadrupole_coupling_size_MHz": 0.332, "highest_NQR_line_MHz": 0.071}, "Ca2": {"Vzz_1e21_V_per_m2": -0.14, "asymmetry": 0.0, "isotope": "43Ca", "quadrupole_coupling_size_MHz": 0.138, "highest_NQR_line_MHz": 0.03}, "Ca3": {"Vzz_1e21_V_per_m2": 1.0, "asymmetry": 0.0, "isotope": "43Ca", "quadrupole_coupling_size_MHz": 0.982, "highest_NQR_line_MHz": 0.21}, "Pd": {"Vzz_1e21_V_per_m2": -4.92, "asymmetry": 0.0, "isotope": "105Pd", "quadrupole_coupling_size_MHz": 78.5, "highest_NQR_line_MHz": 23.6}, "Zn1": {"Vzz_1e21_V_per_m2": -0.54, "asymmetry": 0.0, "Vzz_axis": "along c", "isotope": "67Zn", "quadrupole_coupling_size_MHz": 1.59, "highest_NQR_line_MHz": 0.478}, "Zn2": {"Vzz_1e21_V_per_m2": 0.58, "asymmetry": 0.0, "Vzz_axis": "along c (towards a neighbouring Pd)", "isotope": "67Zn", "quadrupole_coupling_size_MHz": 1.71, "highest_NQR_line_MHz": 0.512}}}, "structure": {"cell": {"a": 3.632, "c": 17.954}, "sites": [["Ca", "1a", 0, 0, 0], ["Ca", "2g", 0, 0, 0.2036], ["Ca", "2g", 0, 0, 0.4064], ["Pd", "1d", 0.5, 0.5, 0.5], ["Zn", "2h", 0.5, 0.5, 0.1004], ["Zn", "2h", 0.5, 0.5, 0.3074]], "relaxed_in": "r²SCAN", "starting_structure": "a calculated one from the Alexandria database"}, "ground_state": {"method": "r²SCAN", "program": "our DFT code", "energy_above_hull_meV_per_atom": 50, "magnetic_order": "none"}, "notes_on_the_results": {"notes": ["At Zn2, a coarser mesh of k-points changes the gradient by 6%.", "At Ca1, Ca2, Ca3 and Pd, a coarser mesh of k-points may change the gradient by up to a quarter, or by 0.04 × 10²¹ V/m² where it is small."]}, "run_times": {"this_property": ["Our DFT code, r²SCAN single point with electric field gradients, 2 runs (10 atoms): 14 s (784 k-points) and 17 s (1,734 k-points) on 16 vCPUs (AMD EPYC)."]}}